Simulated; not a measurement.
{"material": "amorphous Hf₀.₆Si₀.₄O₁.₄₅N₀.₃₆ on InAlAs₂", "family": "amorphous insulators on silicon, germanium and other cubic channels", "design": {"channel": "InAlAs2", "host": "Hf", "guest": "Si", "share": 0.4, "nitrogen": 0.2}, "what": "one periodic stack of amorphous Hf₀.₆Si₀.₄O₁.₄₅N₀.₃₆ and InAlAs₂(001), with two interfaces", "formula": "Al24Hf32In24As40N22O85Si21", "method": "A stack is periodic, with two abrupt interfaces on InAlAs₂(001), and has no native oxide, interlayer, hydrogen or fixed charge. Both of the channel's faces end in Al and In. The insulator has just enough extra anions to take the electrons of the faces' cut bonds. The channel is an unstrained, ordered cell of eight atoms, and not a random alloy. The insulator was melted and quenched between the faces by the learned potential PET-MAD, with every mass set to 25 u, under restraints that keep the channel whole, its back bonds free of anions, the anions apart and the film unpolarised. Then r²SCAN relaxed it for up to about eight steps at one k-point, with the channel's inner planes held, and lined up the two sides by the potentials at their atoms. The insulator's edges are medians over 6 cells of the glass alone, which PET-MAD quenched and r²SCAN relaxed. They are from PBE0 with 1/ε∞ of exact exchange, in one snapshot of PET-MAD's zero-point and 300 K vibrations. The channel's edges are HSE06's at r²SCAN's lattice, with the valence edge raised as spin–orbit coupling raises r²SCAN's. The code is our DFT code, but for the channel's lattice and spin–orbit shift and the glass's ε∞, which are VASP's.", "check_against_measurements": {"summary": "This method failed its check, against internal photoemission from one group on 12 channels and photoemission from seven groups on silicon. Between channels, a change in the insulator's conduction edge over the channel's valence edge was 0.68 eV off (root mean square), where 0.5 was allowed and predicting no change gives 0.70. A change of insulator was 0.69 eV off for electrons, against 0.64, and 0.87 for holes, against 0.92. Without silica, both were about twice as far off as predicting no change. Against internal photoemission, the conduction edges of insulators other than silica lay 0.5 eV too low on silicon, on average, and 0.5 eV too high on germanium. Barriers for holes were 0.7 eV too high on average, and Al₂O₃'s and HfO₂'s on silicon 0.9 to 2.3 eV too high. Nine of the alloy channels weren't compared, SiGe among them. The channel's gap, which the barrier for electrons subtracts, is unchecked, as are the density, the permittivity and the bonds.", "properties": {}}, "caveats": ["The potential feels no long-range field, and it sets where the ions near the interface end up, and so the interface's dipole. Melting eight pairs again in r²SCAN moved their mean barriers by up to 0.7 eV, and the standard errors leave that out.", "A stack has a gap if r²SCAN gives it over 0.3 eV at its one k-point. The others are averaged in, and the mean is unsound if they are the majority.", "By our own rule, a cell is partly crystallised if its cations' strongest Bragg peak is over half a perfect crystal's. Glassy ones have 0.15 to 0.4 of it, and some lie between.", "The hybrid's gaps of these glasses can miss those of real films by about 2 eV either way. Silica's is 9.9 eV against a measured 8.9 (Afanas'ev and Stesmans, 2000)."], "this_stack": {"electron_barrier_ev": 2.065, "hole_barrier_ev": 2.302, "r2scan_gap_at_one_k_point_ev": 1.58}, "mean_of_all_stacks": {"electron_barrier_ev": 1.953, "hole_barrier_ev": 2.42, "percent_with_a_gap": 100.0}, "partly_crystallised": false, "strongest_bragg_peak_of_the_cations": 0.234, "mean_atom_of_the_channel_faces": {"bonds_to_insulator_anions": 1.875, "bonds_to_insulator_cations": 0.062, "bonds_along_the_face": 0.0, "share_with_under_four_bonds": 0.125}, "largest_force_left_ev_angstrom": 0.086, "quench_ps": 13.8, "structure_from_learned_potential": {"lattice_angstrom": [[11.771, 0.0, 0.0], [0.0, 11.771, 0.0], [0.0, 0.0, 31.951]], "sites_fractional": [["Al", 0.9672, 0.9664, 0.4756], ["In", 0.233, 0.271, 0.4618], ["Al", 0.9706, 0.5074, 0.456], ["In", 0.2896, 0.7972, 0.4589], ["Al", 0.4994, 0.0037, 0.4496], ["In", 0.7233, 0.2126, 0.4535], ["Al", 0.5019, 0.5174, 0.4635], ["In", 0.7649, 0.7929, 0.4449], ["As", 0.0931, 0.375, 0.4123], ["As", 0.3702, 0.1421, 0.4159], ["As", 0.1069, 0.8769, 0.4217], ["As", 0.3857, 0.6313, 0.4139], ["As", 0.6013, 0.3723, 0.4183], ["As", 0.8988, 0.1207, 0.418], ["As", 0.6021, 0.8754, 0.4025], ["As", 0.8827, 0.6391, 0.4079], ["Al", 0.9948, 0.2441, 0.367], ["In", 0.2419, 0.0007, 0.3711], ["Al", 0.0085, 0.7585, 0.3673], ["In", 0.2458, 0.4978, 0.3696], ["Al", 0.494, 0.2515, 0.3681], ["In", 0.7573, 0.0062, 0.368], ["Al", 0.4939, 0.7423, 0.3639], ["In", 0.7443, 0.4968, 0.3693], ["As", 0.1142, 0.125, 0.3224], ["As", 0.3858, 0.375, 0.3224], ["As", 0.1142, 0.625, 0.3224], ["As", 0.3858, 0.875, 0.3224], ["As", 0.6142, 0.125, 0.3224], ["As", 0.8858, 0.375, 0.3224], ["As", 0.6142, 0.625, 0.3224], ["As", 0.8858, 0.875, 0.3224], ["Al", 0.0, 0.0, 0.2763], ["In", 0.25, 0.25, 0.2763], ["Al", 0.0, 0.5, 0.2763], ["In", 0.25, 0.75, 0.2763], ["Al", 0.5, 0.0, 0.2763], ["In", 0.75, 0.25, 0.2763], ["Al", 0.5, 0.5, 0.2763], ["In", 0.75, 0.75, 0.2763], ["As", 0.1142, 0.375, 0.2303], ["As", 0.3858, 0.125, 0.2303], ["As", 0.1142, 0.875, 0.2303], ["As", 0.3858, 0.625, 0.2303], ["As", 0.6142, 0.375, 0.2303], ["As", 0.8858, 0.125, 0.2303], ["As", 0.6142, 0.875, 0.2303], ["As", 0.8858, 0.625, 0.2303], ["Al", 0.0, 0.25, 0.1842], ["In", 0.25, 0.0, 0.1842], ["Al", 0.0, 0.75, 0.1842], ["In", 0.25, 0.5, 0.1842], ["Al", 0.5, 0.25, 0.1842], ["In", 0.75, 0.0, 0.1842], ["Al", 0.5, 0.75, 0.1842], ["In", 0.75, 0.5, 0.1842], ["As", 0.1142, 0.125, 0.1382], ["As", 0.3858, 0.375, 0.1382], ["As", 0.1142, 0.625, 0.1382], ["As", 0.3858, 0.875, 0.1382], ["As", 0.6142, 0.125, 0.1382], ["As", 0.8858, 0.375, 0.1382], ["As", 0.6142, 0.625, 0.1382], ["As", 0.8858, 0.875, 0.1382], ["Al", 0.0013, 0.9981, 0.0905], ["In", 0.2573, 0.2384, 0.0883], ["Al", 0.01, 0.4907, 0.093], ["In", 0.2555, 0.7467, 0.0916], ["Al", 0.5023, 0.9975, 0.0905], ["In", 0.7563, 0.2425, 0.0916], ["Al", 0.5124, 0.4894, 0.0929], ["In", 0.7505, 0.7514, 0.0889], ["As", 0.1141, 0.3611, 0.0419], ["As", 0.393, 0.1102, 0.039], ["As", 0.128, 0.8824, 0.0458], ["As", 0.4031, 0.6188, 0.0513], ["As", 0.6209, 0.362, 0.0434], ["As", 0.8812, 0.1145, 0.0422], ["As", 0.6151, 0.8826, 0.0408], ["As", 0.9024, 0.6194, 0.0487], ["Al", 0.9912, 0.2352, 0.9929], ["In", 0.2802, 0.9619, 0.9891], ["Al", 0.0414, 0.7275, 0.0058], ["In", 0.2655, 0.4916, 0.0077], ["Al", 0.5119, 0.2319, 0.991], ["In", 0.7121, 0.0403, 0.9907], ["Al", 0.4963, 0.749, 0.9986], ["In", 0.7933, 0.4641, 0.0086], ["Hf", 0.5134, 0.9158, 0.7737], ["O", 0.6643, 0.5651, 0.6746], ["Hf", 0.4151, 0.4061, 0.7806], ["N", 0.3989, 0.0161, 0.7462], ["O", 0.1776, 0.9383, 0.8317], ["Hf", 0.9094, 0.8442, 0.9141], ["O", 0.143, 0.5913, 0.5735], ["N", 0.0835, 0.7044, 0.794], ["N", 0.5375, 0.0129, 0.5495], ["Hf", 0.9796, 0.5714, 0.684], ["Si", 0.7506, 0.6825, 0.6652], ["Hf", 0.4409, 0.6925, 0.8295], ["Hf", 0.3516, 0.9926, 0.8712], ["O", 0.1616, 0.6542, 0.989], ["Hf", 0.5956, 0.2698, 0.7288], ["O", 0.2889, 0.6331, 0.8094], ["N", 0.5339, 0.7897, 0.5461], ["N", 0.3254, 0.1178, 0.8243], ["O", 0.7533, 0.2825, 0.7068], ["N", 0.8764, 0.6579, 0.6421], ["Hf", 0.1539, 0.8899, 0.6719], ["O", 0.6215, 0.1839, 0.8665], ["N", 0.5386, 0.9732, 0.8907], ["N", 0.2117, 0.35, 0.519], ["O", 0.9437, 0.0269, 0.6019], ["O", 0.4232, 0.3802, 0.8887], ["Hf", 0.2584, 0.1699, 0.642], ["O", 0.4486, 0.8496, 0.6434], ["O", 0.3988, 0.5325, 0.5055], ["Hf", 0.4381, 0.0102, 0.6808], ["Si", 0.9833, 0.287, 0.6085], ["Si", 0.0973, 0.1719, 0.7207], ["O", 0.1349, 0.92, 0.597], ["Si", 0.5784, 0.6069, 0.6362], ["O", 0.9858, 0.8675, 0.6642], ["O", 0.1663, 0.1546, 0.8807], ["Si", 0.4486, 0.9036, 0.5317], ["O", 0.8267, 0.608, 0.8128], ["O", 0.9117, 0.425, 0.6874], ["Si", 0.9182, 0.2663, 0.7882], ["Hf", 0.2116, 0.6456, 0.7513], ["O", 0.7418, 0.972, 0.6555], ["Hf", 0.1309, 0.1097, 0.8184], ["O", 0.8752, 0.2771, 0.5779], ["N", 0.8053, 0.9751, 0.8601], ["O", 0.7175, 0.3943, 0.5382], ["O", 0.4197, 0.331, 0.9701], ["N", 0.2304, 0.9815, 0.9257], ["Si", 0.3356, 0.1298, 0.7701], ["O", 0.5595, 0.535, 0.594], ["Hf", 0.3082, 0.2716, 0.8695], ["Hf", 0.6559, 0.8646, 0.8673], ["Si", 0.7485, 0.5113, 0.5141], ["O", 0.1323, 0.5604, 0.6552], ["Hf", 0.5155, 0.5951, 0.7253], ["N", 0.4581, 0.6343, 0.6648], ["O", 0.7897, 0.5187, 0.9457], ["O", 0.9702, 0.4252, 0.8956], ["O", 0.0911, 0.5106, 0.8374], ["Si", 0.8868, 0.2947, 0.6972], ["O", 0.9314, 0.2278, 0.6528], ["O", 0.9687, 0.7818, 0.9635], ["O", 0.8691, 0.3986, 0.7899], ["O", 0.421, 0.1809, 0.6568], ["O", 0.5785, 0.6987, 0.8681], ["O", 0.5685, 0.477, 0.935], ["Hf", 0.2146, 0.5352, 0.519], ["Hf", 0.8089, 0.997, 0.7939], ["Hf", 0.1637, 0.6708, 0.8515], ["O", 0.48, 0.7362, 0.7661], ["Si", 0.1215, 0.0764, 0.9204], ["Si", 0.2269, 0.2929, 0.5673], ["O", 0.6758, 0.8516, 0.8013], ["O", 0.724, 0.4537, 0.8701], ["O", 0.0239, 0.7851, 0.8706], ["N", 0.8222, 0.9207, 0.4819], ["O", 0.6645, 0.5851, 0.7599], ["Hf", 0.2172, 0.7799, 0.573], ["N", 0.2714, 0.0126, 0.6626], ["O", 0.0547, 0.0511, 0.6977], ["O", 0.8231, 0.9914, 0.9401], ["O", 0.0214, 0.2459, 0.8194], ["Hf", 0.7129, 0.0034, 0.5226], ["O", 0.0149, 0.4224, 0.6098], ["O", 0.3299, 0.893, 0.5583], ["Hf", 0.8304, 0.7381, 0.583], ["O", 0.8849, 0.8445, 0.7812], ["N", 0.664, 0.7233, 0.6235], ["O", 0.7651, 0.7633, 0.9028], ["O", 0.2364, 0.4085, 0.5988], ["O", 0.9992, 0.0197, 0.8989], ["O", 0.7917, 0.6172, 0.5418], ["Hf", 0.7735, 0.7193, 0.7658], ["Si", 0.0157, 0.9424, 0.5714], ["O", 0.5474, 0.0281, 0.6302], ["O", 0.512, 0.5248, 0.8122], ["N", 0.4127, 0.911, 0.4805], ["O", 0.5259, 0.4213, 0.7233], ["O", 0.7622, 0.1741, 0.5209], ["N", 0.7539, 0.8932, 0.5701], ["Si", 0.8601, 0.0654, 0.8978], ["Si", 0.3806, 0.731, 0.638], ["N", 0.192, 0.1454, 0.7591], ["Hf", 0.2743, 0.6803, 0.9424], ["Hf", 0.9767, 0.551, 0.7883], ["O", 0.355, 0.5375, 0.7429], ["O", 0.106, 0.2315, 0.592], ["O", 0.1568, 0.2469, 0.6836], ["Si", 0.6829, 0.0037, 0.7], ["O", 0.8421, 0.473, 0.4799], ["Hf", 0.911, 0.011, 0.6627], ["O", 0.0307, 0.9936, 0.524], ["O", 0.3114, 0.725, 0.8803], ["O", 0.5988, 0.1143, 0.7018], ["Si", 0.44, 0.4308, 0.9353], ["Hf", 0.6614, 0.6084, 0.9198], ["O", 0.5952, 0.6975, 0.9638], ["Hf", 0.6921, 0.4739, 0.8101], ["O", 0.9812, 0.8064, 0.5659], ["O", 0.2419, 0.7103, 0.5148], ["N", 0.3489, 0.5364, 0.9494], ["O", 0.3674, 0.6764, 0.5892], ["O", 0.2948, 0.3565, 0.816], ["N", 0.6205, 0.3116, 0.7922], ["O", 0.9839, 0.0261, 0.7986], ["O", 0.413, 0.146, 0.8999], ["O", 0.5857, 0.9117, 0.7144], ["O", 0.1358, 0.5876, 0.9065], ["O", 0.4179, 0.2407, 0.7546], ["Hf", 0.4965, 0.1483, 0.5918], ["O", 0.8044, 0.1842, 0.8044], ["O", 0.6406, 0.2356, 0.5859], ["Si", 0.7488, 0.2714, 0.5579], ["O", 0.9043, 0.6317, 0.7371], ["O", 0.8846, 0.3273, 0.9732], ["O", 0.8449, 0.1996, 0.8983], ["O", 0.1961, 0.7855, 0.7186], ["O", 0.4323, 0.869, 0.8287], ["O", 0.7979, 0.0199, 0.7279], ["O", 0.6197, 0.5578, 0.4966], ["O", 0.2442, 0.7638, 0.6388], ["O", 0.1891, 0.3691, 0.8971], ["O", 0.6207, 0.0703, 0.4688], ["Hf", 0.0328, 0.8613, 0.8142], ["Hf", 0.4964, 0.6274, 0.548], ["Si", 0.0983, 0.4623, 0.8867], ["N", 0.3279, 0.1999, 0.5802], ["Si", 0.6594, 0.1902, 0.8178], ["Si", 0.5512, 0.113, 0.9054], ["O", 0.0881, 0.5524, 0.483], ["O", 0.7393, 0.7576, 0.7066], ["O", 0.0756, 0.1527, 0.9594], ["O", 0.0924, 0.5309, 0.739], ["Hf", 0.8277, 0.3691, 0.9133], ["N", 0.9667, 0.2373, 0.7371], ["Hf", 0.6037, 0.8841, 0.6007], ["N", 0.6003, 0.1484, 0.9544], ["O", 0.63, 0.0677, 0.794], ["O", 0.3712, 0.7996, 0.9736], ["Si", 0.1338, 0.4962, 0.6114]]}, "structure_after_r2scan": {"lattice_angstrom": [[11.771, 0.0, 0.0], [0.0, 11.771, 0.0], [0.0, 0.0, 31.951]], "sites_fractional": [["Al", 0.9669, 0.9657, 0.4782], ["In", 0.2266, 0.2688, 0.4645], ["Al", 0.968, 0.5089, 0.457], ["In", 0.2893, 0.7945, 0.461], ["Al", 0.4948, 0.0046, 0.4519], ["In", 0.7208, 0.21, 0.4549], ["Al", 0.5005, 0.5157, 0.4655], ["In", 0.762, 0.7909, 0.4481], ["As", 0.0912, 0.3752, 0.4135], ["As", 0.3678, 0.1428, 0.4172], ["As", 0.1064, 0.8746, 0.4234], ["As", 0.3873, 0.6312, 0.4154], ["As", 0.6004, 0.371, 0.4196], ["As", 0.8967, 0.1201, 0.4194], ["As", 0.601, 0.8762, 0.405], ["As", 0.8798, 0.6403, 0.4089], ["Al", 0.9938, 0.2434, 0.3675], ["In", 0.2406, 0.9994, 0.3719], ["Al", 0.0075, 0.7578, 0.368], ["In", 0.2463, 0.4982, 0.3706], ["Al", 0.4927, 0.2508, 0.3687], ["In", 0.7565, 0.0045, 0.3687], ["Al", 0.495, 0.743, 0.3648], ["In", 0.7434, 0.4962, 0.37], ["As", 0.1142, 0.125, 0.3224], ["As", 0.3858, 0.375, 0.3224], ["As", 0.1142, 0.625, 0.3224], ["As", 0.3858, 0.875, 0.3224], ["As", 0.6142, 0.125, 0.3224], ["As", 0.8858, 0.375, 0.3224], ["As", 0.6142, 0.625, 0.3224], ["As", 0.8858, 0.875, 0.3224], ["Al", 0.0, 0.0, 0.2763], ["In", 0.25, 0.25, 0.2763], ["Al", 0.0, 0.5, 0.2763], ["In", 0.25, 0.75, 0.2763], ["Al", 0.5, 0.0, 0.2763], ["In", 0.75, 0.25, 0.2763], ["Al", 0.5, 0.5, 0.2763], ["In", 0.75, 0.75, 0.2763], ["As", 0.1142, 0.375, 0.2303], ["As", 0.3858, 0.125, 0.2303], ["As", 0.1142, 0.875, 0.2303], ["As", 0.3858, 0.625, 0.2303], ["As", 0.6142, 0.375, 0.2303], ["As", 0.8858, 0.125, 0.2303], ["As", 0.6142, 0.875, 0.2303], ["As", 0.8858, 0.625, 0.2303], ["Al", 0.0, 0.25, 0.1842], ["In", 0.25, 0.0, 0.1842], ["Al", 0.0, 0.75, 0.1842], ["In", 0.25, 0.5, 0.1842], ["Al", 0.5, 0.25, 0.1842], ["In", 0.75, 0.0, 0.1842], ["Al", 0.5, 0.75, 0.1842], ["In", 0.75, 0.5, 0.1842], ["As", 0.1142, 0.125, 0.1382], ["As", 0.3858, 0.375, 0.1382], ["As", 0.1142, 0.625, 0.1382], ["As", 0.3858, 0.875, 0.1382], ["As", 0.6142, 0.125, 0.1382], ["As", 0.8858, 0.375, 0.1382], ["As", 0.6142, 0.625, 0.1382], ["As", 0.8858, 0.875, 0.1382], ["Al", 0.0007, 0.9988, 0.0909], ["In", 0.2554, 0.2407, 0.089], ["Al", 0.0085, 0.4924, 0.0931], ["In", 0.2542, 0.748, 0.0925], ["Al", 0.5014, 0.9986, 0.091], ["In", 0.756, 0.2432, 0.0922], ["Al", 0.5114, 0.4902, 0.0934], ["In", 0.7495, 0.7528, 0.09], ["As", 0.1128, 0.3634, 0.0427], ["As", 0.3906, 0.113, 0.0406], ["As", 0.127, 0.8829, 0.0469], ["As", 0.4023, 0.6212, 0.0528], ["As", 0.6195, 0.3632, 0.0449], ["As", 0.8815, 0.1158, 0.0433], ["As", 0.6156, 0.8832, 0.0424], ["As", 0.9003, 0.6233, 0.0498], ["Al", 0.9894, 0.2394, 0.9947], ["In", 0.279, 0.9639, 0.9915], ["Al", 0.0407, 0.7283, 0.0072], ["In", 0.2647, 0.4947, 0.0093], ["Al", 0.5101, 0.2353, 0.9935], ["In", 0.7114, 0.0428, 0.9931], ["Al", 0.4958, 0.7504, 0.0008], ["In", 0.7893, 0.4685, 0.0107], ["Hf", 0.5134, 0.9198, 0.7766], ["O", 0.664, 0.5698, 0.6778], ["Hf", 0.4162, 0.4106, 0.7838], ["N", 0.3992, 0.0207, 0.7493], ["O", 0.181, 0.9451, 0.835], ["Hf", 0.9106, 0.8487, 0.9158], ["O", 0.1448, 0.5842, 0.5756], ["N", 0.0866, 0.707, 0.7967], ["N", 0.5348, 0.0106, 0.5522], ["Hf", 0.9801, 0.5749, 0.6866], ["Si", 0.7506, 0.6866, 0.668], ["Hf", 0.4409, 0.6959, 0.8321], ["Hf", 0.3499, 0.9968, 0.8734], ["O", 0.1622, 0.6549, 0.9919], ["Hf", 0.5942, 0.2722, 0.7322], ["O", 0.2893, 0.6356, 0.8129], ["N", 0.5304, 0.7874, 0.5489], ["N", 0.3274, 0.1245, 0.8274], ["O", 0.7528, 0.2853, 0.7113], ["N", 0.876, 0.6607, 0.6452], ["Hf", 0.1543, 0.8921, 0.674], ["O", 0.6212, 0.1876, 0.87], ["N", 0.5379, 0.977, 0.8938], ["N", 0.2073, 0.3495, 0.5223], ["O", 0.9446, 0.0246, 0.6056], ["O", 0.4269, 0.383, 0.8923], ["Hf", 0.257, 0.1749, 0.6454], ["O", 0.4464, 0.8523, 0.6458], ["O", 0.3963, 0.5305, 0.507], ["Hf", 0.4369, 0.0143, 0.6835], ["Si", 0.9793, 0.286, 0.6114], ["Si", 0.0958, 0.1754, 0.7238], ["O", 0.1333, 0.9161, 0.6009], ["Si", 0.5781, 0.6112, 0.639], ["O", 0.9849, 0.8678, 0.6694], ["O", 0.1688, 0.1589, 0.884], ["Si", 0.4463, 0.9017, 0.5341], ["O", 0.8297, 0.6124, 0.8156], ["O", 0.9102, 0.4296, 0.6921], ["Si", 0.9174, 0.2702, 0.7915], ["Hf", 0.2137, 0.649, 0.754], ["O", 0.7411, 0.9718, 0.6588], ["Hf", 0.1296, 0.1168, 0.8217], ["O", 0.87, 0.2742, 0.5816], ["N", 0.8026, 0.9797, 0.8638], ["O", 0.7174, 0.3943, 0.5407], ["O", 0.4187, 0.3371, 0.9737], ["N", 0.2285, 0.9845, 0.9285], ["Si", 0.3351, 0.1342, 0.7731], ["O", 0.559, 0.5385, 0.597], ["Hf", 0.3101, 0.2769, 0.873], ["Hf", 0.6543, 0.8684, 0.8701], ["Si", 0.7464, 0.5117, 0.5165], ["O", 0.1316, 0.5589, 0.6575], ["Hf", 0.518, 0.5989, 0.7282], ["N", 0.4583, 0.6379, 0.6679], ["O", 0.7924, 0.5256, 0.9484], ["O", 0.9727, 0.4275, 0.9008], ["O", 0.0893, 0.5145, 0.841], ["Si", 0.8859, 0.2983, 0.7007], ["O", 0.9286, 0.2312, 0.6564], ["O", 0.9711, 0.7849, 0.9645], ["O", 0.868, 0.402, 0.7934], ["O", 0.419, 0.1835, 0.6601], ["O", 0.5783, 0.7023, 0.871], ["O", 0.573, 0.4791, 0.9392], ["Hf", 0.2117, 0.5336, 0.52], ["Hf", 0.81, 0.0012, 0.7974], ["Hf", 0.1642, 0.675, 0.8545], ["O", 0.48, 0.7398, 0.7694], ["Si", 0.1209, 0.0807, 0.923], ["Si", 0.2222, 0.2894, 0.57], ["O", 0.6771, 0.8574, 0.8044], ["O", 0.7252, 0.4611, 0.8729], ["O", 0.025, 0.7914, 0.8719], ["N", 0.8221, 0.9191, 0.4851], ["O", 0.666, 0.5911, 0.7636], ["Hf", 0.217, 0.7772, 0.5756], ["N", 0.2701, 0.0173, 0.6663], ["O", 0.0529, 0.0546, 0.7009], ["O", 0.8256, 0.9954, 0.9436], ["O", 0.0202, 0.2516, 0.8232], ["Hf", 0.7112, 0.0029, 0.5243], ["O", 0.0119, 0.4211, 0.6126], ["O", 0.328, 0.8911, 0.5613], ["Hf", 0.8273, 0.7395, 0.5854], ["O", 0.8869, 0.8487, 0.7857], ["N", 0.6636, 0.7273, 0.6266], ["O", 0.765, 0.7692, 0.9061], ["O", 0.2333, 0.3997, 0.6041], ["O", 0.9988, 0.0255, 0.9013], ["O", 0.7874, 0.6173, 0.545], ["Hf", 0.7769, 0.7237, 0.7686], ["Si", 0.0152, 0.9406, 0.5745], ["O", 0.5476, 0.032, 0.633], ["O", 0.5129, 0.529, 0.8155], ["N", 0.4096, 0.9114, 0.4831], ["O", 0.5293, 0.4253, 0.7268], ["O", 0.7618, 0.1737, 0.5227], ["N", 0.7516, 0.8959, 0.5729], ["Si", 0.859, 0.0699, 0.9009], ["Si", 0.3798, 0.7327, 0.6406], ["N", 0.191, 0.1503, 0.7626], ["Hf", 0.2749, 0.684, 0.9448], ["Hf", 0.9786, 0.5538, 0.7908], ["O", 0.3578, 0.5421, 0.7462], ["O", 0.1007, 0.2284, 0.5948], ["O", 0.1541, 0.2511, 0.6869], ["Si", 0.6815, 0.0053, 0.7029], ["O", 0.8413, 0.476, 0.4826], ["Hf", 0.9102, 0.0105, 0.6662], ["O", 0.0306, 0.9907, 0.527], ["O", 0.3111, 0.7311, 0.8835], ["O", 0.5996, 0.1173, 0.7047], ["Si", 0.4435, 0.4357, 0.9386], ["Hf", 0.6627, 0.6127, 0.922], ["O", 0.5956, 0.6999, 0.9663], ["Hf", 0.6943, 0.4784, 0.8128], ["O", 0.9791, 0.8049, 0.5691], ["O", 0.2412, 0.7089, 0.5174], ["N", 0.3535, 0.5429, 0.9521], ["O", 0.3662, 0.6759, 0.5922], ["O", 0.2968, 0.3632, 0.8199], ["N", 0.6197, 0.3159, 0.7958], ["O", 0.9848, 0.0314, 0.8023], ["O", 0.4118, 0.149, 0.9037], ["O", 0.5833, 0.9145, 0.7172], ["O", 0.1369, 0.5918, 0.9098], ["O", 0.4171, 0.2453, 0.7577], ["Hf", 0.4925, 0.1467, 0.5933], ["O", 0.8045, 0.1884, 0.8085], ["O", 0.6367, 0.2337, 0.5868], ["Si", 0.7464, 0.2705, 0.5597], ["O", 0.9076, 0.6378, 0.74], ["O", 0.8802, 0.3311, 0.9767], ["O", 0.8441, 0.2041, 0.9025], ["O", 0.1985, 0.7902, 0.7217], ["O", 0.4338, 0.8731, 0.8317], ["O", 0.7956, 0.0205, 0.7316], ["O", 0.6174, 0.5556, 0.4991], ["O", 0.2437, 0.7643, 0.6421], ["O", 0.1915, 0.3747, 0.9007], ["O", 0.6159, 0.0706, 0.4718], ["Hf", 0.0385, 0.866, 0.8155], ["Hf", 0.4935, 0.6257, 0.5502], ["Si", 0.0989, 0.4664, 0.8901], ["N", 0.3238, 0.1965, 0.5828], ["Si", 0.6588, 0.1946, 0.8211], ["Si", 0.55, 0.1161, 0.9086], ["O", 0.0857, 0.5527, 0.4843], ["O", 0.739, 0.761, 0.7098], ["O", 0.0754, 0.1564, 0.9621], ["O", 0.095, 0.5346, 0.7421], ["Hf", 0.8272, 0.3748, 0.9164], ["N", 0.9655, 0.2404, 0.7408], ["Hf", 0.6019, 0.8878, 0.6036], ["N", 0.5986, 0.151, 0.9578], ["O", 0.6297, 0.0723, 0.7975], ["O", 0.3709, 0.8037, 0.9768], ["Si", 0.1328, 0.4918, 0.6142]]}, "definitions": "The barrier for holes is the channel's valence edge less the insulator's, and that for electrons is the insulator's conduction edge less the channel's. By our own rule, the glass's valence edge passes over one filled level for every 20 anions, which in oxides usually puts it 0.2 to 0.7 eV under the highest, and with nitrogen can put it further. Its conduction edge passes over up to as many empty levels that are spread over fewer than ten atoms.", "run_times": ["r²SCAN and HSE06 on the channel's crystal in our DFT code (8 atoms): 322 s on 16 vCPUs (Intel Xeon).", "melt, quench and vibrations of the glass with PET-MAD, 6 runs (107 atoms): 1,753 to 2,466 s each on 4 vCPUs (AMD EPYC).", "r²SCAN relaxation of the glass in our DFT code, 6 runs (107 atoms): 233 to 1,098 s each on 16 vCPUs (Intel Xeon).", "levels of the glass in our DFT code, once with HSE06 and twice with dielectric-dependent PBE0, 6 runs (107 atoms): 593 to 858 s each on 16 vCPUs (Intel Xeon).", "melt and quench of the insulator on the channel with PET-MAD, 10 runs (248 atoms): 673 to 1,299 s each on 16 vCPUs (AMD EPYC, Intel Xeon).", "r²SCAN relaxation of the stack in our DFT code, 10 runs (248 atoms): 356 to 1,072 s each on 16 vCPUs (AMD EPYC, Intel Xeon)."]}